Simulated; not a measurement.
{"formula": "LaMgGeF", "space_group": "P4/nmm", "property": "band gap under pressure", "method": {"name": "r²SCAN, from cells of slightly less and more volume with the shape and atoms relaxed, at 0 K", "program": "dft", "known_error": "In our tests of r²SCAN on nine mostly stiff crystals without moments, the gap's dE/d ln V was on average 1.0 eV from the measured one and its dE/dP 7 meV per GPa, though a soft crystal's error per GPa can be many times that."}, "caution": "Some of these results are doubtful; see the notes after them.", "structure": {"origin_choice": 2, "cell": {"a": 4.201, "c": 9.117}, "sites": [["La", "2c", 0.25, 0.25, 0.3327], ["Mg", "2a", 0.75, 0.25, 0], ["Ge", "2c", 0.25, 0.25, 0.8087], ["F", "2b", 0.75, 0.25, 0.5]], "relaxed_in": "r²SCAN", "starting_structure": "a calculated one from the Alexandria database"}, "values": {"gap_slope_with_pressure_meV_per_GPa": -11.2, "gap_slope_with_log_volume_eV": 0.84, "least_direct_gap_slope_with_log_volume_eV": 0.84, "hydrostatic_bulk_modulus_GPa": 74.9}, "ground_state": {"method": "r²SCAN", "program": "dft", "energy_above_hull_meV_per_atom": 4, "band_gap_eV": 0.3, "magnetic_order": "none"}, "notes_on_the_results": {"notes": ["With 1% less and more volume (steps of 0.01 in ln V), and the shape and atoms relaxed, the pressure changes by +0.76 and −0.73 GPa, which is a bulk modulus of 74.9 GPa. Each 1% of volume changes a by 0.28% and c by 0.44%.", "The r²SCAN gap changes by −8 meV when squeezed and by +8 meV when stretched, so dE/d ln V is 0.84 eV and dE/dP is −11.2 meV per GPa.", "The gap stays direct, so the least direct gap has nearly the same slope.", "A slope of under 1 eV in the volume is within the method's error, so even its sign is unsure.", "The remaining notes are on the crystal's structure and ground state.", "In r²SCAN, a gap as narrow as this crystal's is often half the real one, or less."]}, "run_times": {"this_property": ["r²SCAN relaxation in a fixed cell, 7 runs (8 atoms, 256 k-points): from 17 s (1 step) to 32 s (4 steps) on 4 vCPUs (Intel Xeon), summing to 2.5 min.", "r²SCAN single point with band energies, 3 runs (8 atoms, bands at 91 k-points): from 19 s to 20 s (both of those: 144 k-points) on 4 vCPUs (Intel Xeon), summing to 58 s.", "Together these used 14 vCPU-minutes."]}}